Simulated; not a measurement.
{"formula": "Sc3Ga5O12", "space_group": "Ia-3d", "property": "point defect", "of": {"defect": "Ga on Sc's site"}, "method": {"name": "r²SCAN supercell at one k-point, searched from several starting structures in PBEsol, relaxed in VASP, given its energies by single points in our DFT code, corrected for its size, and set against HSE06's band edges", "program": "VASP 6.6.1 for the supercells' structures, with our DFT code for their energies, our DFT code for the band edges and the permittivity, and pydefect 0.10.1 for the correction", "known_error": "This sort of defect wasn't checked systematically, but donors' levels deeper than 0.1 eV were 0.4 eV from measured ones on average, and anion vacancies' 0.6 eV, and localised holes were up to 0.8 eV too deep; formation energies were 0.5 eV off for Schottky and Frenkel pairs, nearly all in halides, and a like calculation of neutral oxygen vacancies was 0.8 eV off. All those tests but the oxygen vacancies' had VASP's energies for the supercells, and not our DFT code's. The cells weren't relaxed again in our DFT code, which would usually change the energies only slightly. A capture's relaxation and emission peak are more sensitive to that."}, "notes": ["The remaining notes are on the crystal's structure and ground state.", "The gap in r²SCAN is typically 20 to 30% too narrow, by our tests."], "caution": "Some of these results are doubtful; see the notes after them.", "values": {"host_band_gap_eV": 5.45, "stable_charges": [4, 2, 1, 0, -2], "transition_levels": [{"charges": "+4/+2", "above_valence_band_eV": null, "below_conduction_band_eV": null}, {"charges": "+2/+1", "above_valence_band_eV": null, "below_conduction_band_eV": null}, {"charges": "+1/0", "above_valence_band_eV": 1.07, "below_conduction_band_eV": 4.38, "kind": "hole localised at the defect"}, {"charges": "0/-2", "above_valence_band_eV": 4.47, "below_conduction_band_eV": 0.98}], "formation_energy_with_fermi_level_at_valence_band_top_eV": {"+4": null, "+3": -0.68, "+2": null, "+1": 0.3, "0": 1.37, "-1": 5.98, "-2": 10.31}, "formation_energy_with_fermi_level_in_mid_gap_eV": 1.37, "growth_for_these_energies": {"favours_the_defect": "most", "chemical_potentials_from_elements_at_0_K_eV": {"Ga": -3.57, "Sc": -8.0}, "in_equilibrium_with": ["the phases into which the crystal would decompose, in its place", "solid Ga₂O₃ from the Materials Project", "solid ScGaO₃ from the Materials Project"]}, "unpaired_electrons": {"+4": null, "+2": null, "+1": 1, "0": 0, "-2": 0}, "capture_of_a_carrier": {"charge_before": -2, "captures": "hole", "zero_phonon_line_eV": 4.33, "relaxation_energy_eV": 1.32, "mean_phonon_energy_meV": 47, "huang_rhys_factor": 28.3, "classical_barrier_to_nonradiative_capture_eV": 1.72, "emission_peak_if_radiative_eV": 3.01, "emission_width_at_300_K_eV": 0.69}}, "structure": {"cell": {"a": 11.95}, "sites": [["Sc", "24c", 0.125, 0, 0.25], ["Ga", "16a", 0, 0, 0], ["Ga", "24d", 0.375, 0, 0.25], ["O", "96h", 0.0242, 0.0596, 0.6519]], "relaxed_in": "r²SCAN", "starting_structure": "a calculated one from the Alexandria database"}, "ground_state": {"method": "r²SCAN", "program": "our DFT code", "energy_above_hull_meV_per_atom": 51, "magnetic_order": "none"}, "notes_on_the_results": {"notes": ["Charges from +4 to −2 were calculated, in a supercell of 80 atoms whose images lie 10.3 Å apart. There, at one mean-value k-point, away from Γ, VASP relaxed 26 defect structures with PBEsol, and then, with r²SCAN, the best at each charge that the defect held. A relaxation stops, often at its first step in the second functional, once it is predicted to gain under 4 meV more in the first or 8 meV in the second, and that gain is counted. One that runs out of steps may have up to 50 meV left. The size correction (after Kumagai and Oba) uses a static permittivity of 21.", "Aligned by the mean electrostatic potential, HSE06's valence-band top lies 0.73 eV below r²SCAN's, and its conduction-band bottom 0.48 eV above r²SCAN's, whose gap is 4.23 eV with the supercell's settings. Unless it is said below, a deep level stays put while those edges move, so its depth changes by that edge's shift.", "The formation energies and levels are from single points in our DFT code with r²SCAN, at the same k-point, on the structures that VASP relaxed: the perfect cell's and the defect's at charges of +4, +3, +2, +1, 0, −1 and −2, and also as the trapped hole distorts it. The elements' energies are our DFT code's too, as the chemical potentials are. The structures, the spins, the orbitals that decide which states count and the relaxation that follows a capture are VASP's. So are r²SCAN's own gap and band edges above, and the energy by which the perfect crystal traps a carrier, which therefore compares only roughly with the energies here.", "The level (+2/+1) isn't settled, since if the localised hole comes out too deep, it comes out too near the valence band. At the level (+1/0) the hole is localised on a pair of O that were 2.92 Å apart. Its energy is taken from the orbital that it empties, in the distorted cell with that orbital filled, since r²SCAN would spread it out, and moves with the valence-band top from r²SCAN to HSE06. The level (0/−2) takes more than one electron at once (negative U), and there the charge −1 lies 0.14 eV higher.", "At a charge of 0, it has 6 O at 2.05 to 2.21 Å, where Sc had 8 O at 2.25 to 2.32 Å (of which 2 O are now 2.74 to 2.80 Å away), and lies 0.4 Å off the site. At a charge of +2, it has 6 O at 1.89 to 2.29 Å, where Sc had 8 O at 2.25 to 2.32 Å (of which 2 O are now 2.85 to 3.13 Å away), and lies 0.5 Å off the site, and one O atom has moved 1.6 Å off its site, and two O have formed a bond of 1.51 Å. At a charge of −2, it has 8 O at 2.42 to 2.67 Å and 2 Ga at 2.93 Å, where Sc had 8 O at 2.25 to 2.32 Å and 2 Ga at 2.99 Å. At a charge of +4, it has 5 O at 1.90 to 2.02 Å, where Sc had 8 O at 2.25 to 2.32 Å (of which 3 O are now 2.51 to 3.12 Å away), and lies 0.7 Å off the site, and 2 O atoms have moved 1.2 to 1.5 Å off their sites, and two O have formed a bond of 1.42 Å. At a charge of +1 the defect has the localised hole. It is shared by two O, which close from 2.92 to 2.22 Å and hold 49% and 32% of its orbital.", "These energies put the crystal 51 meV per atom above its competing phases of other formulas, so it is taken as level with them, which narrows the chemical potentials' range or fixes them.", "At a charge of −2 the defect can capture a hole from the valence-band top, which frees 4.33 eV. The atoms then move, by 2.7 amu^½ Å in mass-weighted distance, and give 1.32 eV to phonons, so the emission peaks at 3.01 eV. Of that relaxation, 0.40 eV is the correction for the cell's size, mostly for the ions' polarisation beyond it. The motion and its forces are only those within the cell. By the forces that set off that motion, the phonons' mean energy is 47 meV, and so the Huang–Rhys factor is 28. That makes the band 0.58 eV wide at half its height in the cold, and 0.69 eV at 300 K. The two states' parabolas cross 1.7 eV up, which is the classical barrier to capture without light. Any error in HSE06's gap passes into these energies. This capture is at the level (−1/−2), 4.33 eV above the valence-band top and 1.11 eV below the conduction-band bottom. That isn't among the levels above, since the state at a charge of −1 misses being stable by 0.14 eV where it comes nearest. In that state, with one unpaired electron and 53% of the atoms' spin on one Ga, it has 6 O at 2.13 to 2.59 Å, where Sc had 8 O at 2.25 to 2.32 Å (of which 2 O are now 2.70 Å away), and lies 0.3 Å off the site. Stiff modes rule the phonons' mean energy, so the Huang–Rhys factor is a lower bound. The hole is taken from its band's edge, though by this method it first traps itself in this crystal, by 0.66 eV, which would lower the zero-phonon line by as much. In our tests in GaN, this method's emission peaks were 0.15 to 0.9 eV too low.", "By this method a hole also traps itself in the perfect crystal, by 0.66 eV, so no more than the rest of its depth binds it to the defect.", "O₂ is taken as no richer than at 1000 K and 1 bar, and all else is at 0 K. With the Fermi level near enough to the valence-band top, or less than 0.29 eV below the conduction-band bottom, its energy is below zero, so it would form until it had pushed the Fermi level back. No growth is in equilibrium with so unstable a crystal. Its own atoms' chemical potentials are on average 0.05 eV higher than those that are used, and one element's may be many times that, which would shift the formation energies, but not the levels.", "The size correction reaches 1.5 eV, so the energy at a charge of +4 is less sure. The level (+4/+2) lies inside r²SCAN's own valence band, and would leave the gap if it moved with that edge to HSE06's. By this method, the last hole at a charge of +4 is bound hardly more deeply, if at all, than one that traps itself in the perfect crystal, which gains 0.66 eV with its self-interaction avoided. So it may belong or pass to the host, and that charge may not be stable. The charge +1 came out stable by no more than this method's error, so it may not be stable at all. An electron that might trap itself beside it wasn't sought. This Ga has no valence electron left to give once the defect's charge is 0, so at +2 and +4 the further holes are on the host's atoms. Only the nearest neighbours are listed, so longer bonds may be left out. HSE06 often makes so wide a gap too narrow, by a few tenths of an eV or, in the widest, by over 2 eV, so levels may lie further from one edge or both than is given, and one just inside the true gap may be missed. The edges' error also passes into the formation energies of charged states, and of those with a shallow or localised carrier.", "With two or more holes, this defect may have a lower structure than the search found, since the atoms around it can then bond or move in more ways than were tried. So the values that this is likeliest to change aren't given, and the others are for the structures that were found."]}, "run_times": {"this_property": ["Our DFT code, r²SCAN single point (80 atoms, 3×3×3 k-mesh): 19 s on 4 vCPUs (Intel Xeon 6975P-C).", "Our DFT code, HSE06 single point (80 atoms, 2×2×2 k-mesh): 4.2 min on 16 vCPUs (Intel Xeon).", "Our DFT code, r²SCAN single point with band energies (80 atoms, 3×3×3 k-mesh, bands at 4 k-points): 25 s on 4 vCPUs (Intel Xeon 6975P-C).", "Our DFT code, r²SCAN DFPT Γ-point phonons, permittivity and Born charges with their ground state (80 atoms, 3×3×3 k-mesh, further k-points of its own for the field's response): 11 s on one H100 GPU.", "pydefect, finite-size charge corrections, 42 runs: 2 to 5 s each on 4 vCPUs, summing to 1.8 min.", "Our DFT code, r²SCAN single point, 9 runs (80 atoms, 1 k-point): from 19 s to 2.5 min (spin-polarised, charged cell) on 4 vCPUs (Intel Xeon), summing to 8.2 min.", "Our DFT code, r²SCAN single point with band energies, 2 runs (80 atoms, 3×3×3 k-mesh, bands at 11 k-points): 2.5 to 3.7 min each on 4 vCPUs (Intel Xeon).", "Its runs, timed or not, include those on the perfect crystal, and any on an element, but not those behind its hull of competing phases."]}}